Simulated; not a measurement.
{"formula": "CsGeBr3", "space_group": "R3m", "property": "relaxed structure and ground state", "method": {"name": "optB88-vdW", "program": "VASP 6.6.1", "in_general": "The crystal is relaxed with density functional theory in VASP, a plane-wave PAW code, using optB88-vdW, a nonlocal van der Waals functional, with spin. DFT starts from a learned potential's guess (PET-MAD or PET-OMat) where that lies near the starting structure, and from the starting structure too where the guess goes far. A few collinear magnetic orders are tried wherever a moment survives, and the relaxation keeps the starting symmetry unless such an order lowers it. All this is at 0 K, for perfectly ordered crystals, without zero-point energy, spin–orbit coupling or a Hubbard U. VASP gives the energies, forces and stresses, and our own optimiser moves the atoms and the cell, with the stress corrected for the finite cutoff."}, "structure": {"cell": {"a": 7.863, "c": 9.835}, "sites": [["Cs", "3a", 0, 0, 0], ["Ge", "3a", 0, 0, 0.4796], ["Br", "9b", 0.1636, 0.8364, 0.3405]], "relaxed_in": "optB88-vdW", "starting_structure": "a calculated one from the Materials Project", "before_relaxation": {"space_group": "R3m", "cell": {"a": 7.939, "c": 10.005}, "sites": [["Cs", "3a", 0, 0, 0], ["Ge", "3a", 0, 0, 0.4758], ["Br", "9b", 0.1589, 0.8411, 0.3452]]}}, "values": {"volume_Å3_per_atom": 35.11, "density_g_per_cm3": 4.21, "formation_energy_eV_per_atom": -1.196, "band_gap_eV": 0.96, "least_direct_gap_eV": 0.96, "magnetic_order": "none"}, "notes_on_the_results": {"notes": ["Relaxed CsGeBr₃: space group R3m, 5 atoms in the primitive cell, 35.11 Å³ per atom, 4.21 g/cm³", "Neighbours: Cs has 12 Br (6 at 3.93, 3 at 3.95 and 3 at 4.02 Å) [CsBr₁₂ cuboctahedron]. Ge has 6 Br (3 at 2.61 and 3 at 3.00 Å). Br has 2 Ge at 2.61 and 3.00 Å (172° apart) and 4 Cs (2 at 3.93, 1 at 3.95 and 1 at 4.02 Å).", "Formation energy: −1.196 eV per atom, from bcc Cs (space group Im-3m), Ge (space group Fd-3m) and solid Br₂ (space group Cmce).", "Magnetism: no moments survive from a start with parallel spins.", "Band gap (optB88-vdW): 0.96 eV, direct, at the zone-boundary point k = (0, 0, 1.5). Here k is in the reciprocal axes of the conventional cell."]}, "run_times": {"this_calculation": ["VASP, optB88-vdW single point (5 atoms, 32 k-points, spin-polarised, light settings): 33 s on 16 vCPUs (AMD EPYC).", "The learned potential PET-OMat, finite-difference Hessian to precondition DFT's relaxation, 2 runs (5 atoms): 10 to 14 s each on 4 vCPUs (AMD EPYC).", "VASP, optB88-vdW relaxation, 2 runs (5 atoms): 1.7 min (108 k-points, 4 steps) and 1.9 min (32 k-points, 5 steps) on 16 vCPUs (AMD EPYC).", "VASP, optB88-vdW single point with band energies (5 atoms, 54 k-points, bands at 87 k-points): 58 s on 16 vCPUs (Intel Xeon).", "Together these used 83 vCPU-minutes."]}}